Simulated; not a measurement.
{"formula": "Pd3Te2", "space_group": "P2_1/m", "property": "band gap", "method": {"name": "HSE06, without phonons or spin–orbit coupling", "program": "dft", "known_error": "In our tests HSE06 closed several narrow gaps, of up to 0.3 eV, and an optical one of 0.75 eV. A zero can also be false where the real crystal has a lower symmetry."}, "notes": ["The calculation keeps the crystal's symmetry, so it could miss a gap that needs orbitals or charges to order, or atoms to pair."], "structure": {"cell": {"a": 6.523, "b": 4.056, "c": 8.129, "beta": 92.06}, "sites": [["Pd", "2e", 0.0172, 0.25, 0.1189], ["Pd", "2e", 0.6984, 0.25, 0.3554], ["Pd", "2e", 0.9788, 0.25, 0.6369], ["Te", "2e", 0.2756, 0.25, 0.8757], ["Te", "2e", 0.2872, 0.25, 0.3956]], "relaxed_in": "r²SCAN", "starting_structure": "a calculated one from the Alexandria database"}, "values": {"band_gap_eV": 0.0, "band_gap_with_spin_orbit_eV": null}, "ground_state": {"method": "r²SCAN", "program": "dft", "energy_above_hull_meV_per_atom": 85, "band_gap_eV": 0.0, "band_gap_with_spin_orbit_eV": 0.0, "magnetic_order": "none"}, "notes_on_the_results": {"notes": ["HSE06 with spin–orbit coupling wasn't run, since so plain a metal would have no gap with it either.", "The remaining notes are on the crystal's structure and ground state.", "The crystal lies 85 meV per atom above another structure of this formula, one from OQMD in space group R32.", "Another structure of this formula, one from the Materials Project in space group Cmcm, lies 21 meV per atom below the crystal."]}, "run_times": {"this_property": ["HSE06 single point with band energies (10 atoms, 72 k-points, bands at 11 k-points): 87 s on 16 vCPUs (Intel Xeon).", "HSE06 single point (10 atoms, 72 k-points): 32 s on 16 vCPUs (Intel Xeon).", "Together these used 32 vCPU-minutes."]}}